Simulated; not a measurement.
{"formula": "CaZnTi2O6", "space_group": "C2/c", "property": "dielectric response", "method": {"name": "r²SCAN perturbation theory, at 0 K", "program": "dft", "known_error": "In our tests against measurements, in r²SCAN, electronic permittivities under 5, in transition metals' compounds, were typically 10% off (4 crystals), and static ones under 20 were 4% off (85, mostly measured at room temperature)."}, "notes": ["The indices and the reflectance, at normal incidence, hold well below the gap and above the vibrations, and the polarisability is by Clausius and Mossotti's relation. A single permittivity is a mean over directions, and the single index and the reflectance follow from the mean electronic permittivity. The principal indices are listed lowest first, and the birefringence is their spread.", "Tensors have x along a and y in the plane of a and b, and a Born tensor is that of the atom at its site's listed position, with a row for each direction of the field. An element's sites are numbered in the structure's order.", "The listed frequencies are harmonic, at Γ and transverse, with each degenerate set given once. Stability away from Γ wasn't calculated.", "The remaining notes are on the crystal's structure and ground state.", "In a wide-gap oxide of Ti, V, Nb, Ta, Mo or W, the gap in r²SCAN is typically 0 to 15% below the measured edge of absorption, by our tests."], "values": {"static_permittivity": 12.7, "electronic_permittivity": 3.83, "ionic_permittivity": 8.89, "refractive_index": 1.96, "principal_refractive_indices": [1.923, 1.967, 1.982], "birefringence": 0.059, "reflectance_below_the_gap": 0.105, "electronic_polarisability_Å3_per_formula_unit": 15.8, "static_permittivity_tensor": [[18.4, 0, 3.0], [0, 9.23, 0], [3.0, 0, 10.5]], "electronic_permittivity_tensor": [[3.88, 0, 0.02], [0, 3.7, 0], [0.02, 0, 3.92]], "born_charges_e": [{"site": "Ca", "mean": 2.66, "tensor": [[2.44, 0, 0.12], [0, 2.87, 0], [0.1, 0, 2.66]]}, {"site": "Zn", "mean": 2.24, "tensor": [[2.29, 0, -0.06], [0, 2.18, 0], [0.22, 0, 2.24]]}, {"site": "Ti", "mean": 4.27, "tensor": [[4.63, 0.35, 0.09], [-0.5, 3.74, 0.25], [-0.1, -0.12, 4.43]]}, {"site": "O1", "mean": -1.97, "tensor": [[-1.23, -0.51, -0.15], [-0.31, -3.0, -0.81], [-0.1, -0.88, -1.69]]}, {"site": "O2", "mean": -2.4, "tensor": [[-2.3, 0.43, 0.82], [0.51, -1.66, -1.34], [0.93, -1.54, -3.24]]}, {"site": "O3", "mean": -2.34, "tensor": [[-3.47, 0.02, -0.79], [0.39, -1.61, 0.09], [-0.89, 0.06, -1.95]]}], "infrared_active_frequencies_cm-1": [100, 112, 139, 169, 172, 188, 219, 246, 264, 271, 275, 306, 319, 344, 381, 392, 407, 428, 431, 455, 528, 597, 632, 643, 792, 793, 828], "permittivity_that_each_adds": [1.23, 0.05, 0.23, 0.02, 2.42, 0.19, 0.22, 0.59, 0.0, 0.13, 0.05, 0.19, 0.4, 0.15, 0.1, 0.03, 0.23, 0.0, 0.18, 0.29, 0.02, 0.93, 0.68, 0.34, 0.18, 0.04, 0.0], "other_optical_frequencies_cm-1": [59, 110, 119, 131, 148, 169, 209, 210, 227, 237, 240, 255, 275, 284, 314, 326, 355, 374, 397, 423, 434, 447, 496, 539, 642, 670, 683, 736, 825, 845], "highest_polar_longitudinal_frequency_cm-1": 891}, "structure": {"cell": {"a": 9.318, "b": 10.58, "c": 6.095, "beta": 114.59}, "sites": [["Ca", "4e", 0, 0.1013, 0.25], ["Zn", "4e", 0, 0.7995, 0.25], ["Ti", "8f", 0.1505, 0.4185, 0.1846], ["O", "8f", 0.1033, 0.2602, 0.0761], ["O", "8f", 0.1161, 0.4509, 0.4613], ["O", "8f", 0.1348, 0.0752, 0.6763]], "relaxed_in": "r²SCAN", "starting_structure": "a calculated one from the Alexandria database"}, "ground_state": {"method": "r²SCAN", "program": "dft", "energy_above_hull_meV_per_atom": 58, "magnetic_order": "none"}, "notes_on_the_results": {"notes": ["Of the 8.89 that the ions add to the mean permittivity, 2.42 comes from the vibration at 172 cm⁻¹ (kinetic energy 38% O, 37% Zn, 15% Ca and 11% Ti), 1.23 from that at 100 cm⁻¹ (43% O, 34% Ca and 15% Zn) and 0.93 from that at 597 cm⁻¹ (75% O and 25% Ti). The polar vibrations' mean frequency, weighted by what each adds and taken over inverse squares, is 185 cm⁻¹.", "The lowest optical vibration's kinetic energy is 37% Ca, 34% O and 22% Zn, and the highest one's 84% O and 16% Ti.", "The structure's symmetry forbids piezoelectricity."]}, "run_times": {"this_property": ["r²SCAN DFPT Γ-point phonons, permittivity and Born charges with their ground state (20 atoms, 36 k-points, further k-points of its own for the field's response): 68 s on 16 vCPUs (Intel Xeon)."]}}